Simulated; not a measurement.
{"formula": "AlN", "crystal": "AlN", "space_group": "P6_3mc", "property": "how much a point defect lowers the lattice thermal conductivity", "of": {"defect": "Bi on Al's site", "site": "2b (0.3333, 0.6667, 0.0017)", "charge": 2, "unpaired_electrons": 0, "guest's_distance_from_that_site_in_r²SCAN_Å": 0.02, "masses_amu": {"Bi": 209.0, "Al": 27.0}, "1e20_per_cm3_as_percent_of_the_atoms": 0.1}, "series": ["Defects on Al's site in AlN, at a charge of +2, as scatterers of heat", "Bi on Al's site in AlN, at each charge, as a scatterer of heat", "Bi on Al's site in different crystals, at a charge of +2, as a scatterer of heat"], "method": {"programs": "VASP 6.6.1 for the forces, phono3py 4.13 for three-phonon scattering and the Boltzmann equation, FourPhonon 1.3 for four-phonon scattering, and our own scripts for the sum over the three lowest branches, isotope scattering (by Tamura's formula), relaxations, force constants and T-matrix", "steps": ["The defect's spin and starting structure were taken from a separate search of ours in VASP, among several structures. By that search's energies in r²SCAN, set against HSE06's band edges, this is its stable charge for Fermi levels from 0 to 1.83 eV above the valence-band top, in a gap of 5.6 eV.", "It was relaxed in r²SCAN in supercells of 72 and 192 sites, and from r²SCAN's structure in HSE06 and in PBEsol in 72, each at that method's own lattice constants, in a uniform background charge. Since one k-point can distort a defect in the small supercell, r²SCAN relaxed it there with 3 symmetric ones, and the force that one alone then leaves was taken out of the other two methods' relaxations. Its distances and stretching constants are given for the large supercell in r²SCAN, and for the small one in the other two.", "In each of those, force constants were calculated for the guest and its first neighbours, and for any far-moved or spin-bearing atoms and their neighbours, by moves of ±0.02 Å, with symmetry used for equivalent atoms. In r²SCAN's small supercell that was done for the nearest 18 atoms, out to about the second neighbours, and every method takes the outer ones' part from there. HSE06 and PBEsol take the change from the small supercell to the large one from r²SCAN. Further out, to about 9 Å, the change in the force constants comes from the defect's strain and the pure crystal's third-order constants.", "Each phonon's rate of scattering is the T-matrix's, which holds to all orders for one defect in an endless crystal (after Mingo and others, 2010). It's averaged over the defect's orientations, multiplied by the concentration, and added to the phonon's other rates. A rate that is given for a frequency is a weighted mean over the phonons within about 12% of it, each scaled to it as the fourth power (or within about 20% and as the square, for the pure crystal's). So near a sharp resonance it can be far from the rate at that very frequency. Mass and bonds interfere, so their separate parts don't add up to the whole. A resonance here is a frequency at which one scattering channel's phase shift rises through an odd multiple of π/2, where that channel scatters as strongly as it can. It may be sharp or very broad, and is counted only if the shift goes on by at least 0.1π before it falls back. The shifts are found with the crystal's spectrum smoothed over about 0.2% of its highest frequency, so a resonance that needs a sharper feature of that spectrum, such as a flat band's edge, isn't counted. In 200 tests on coarser grids of frequencies and wavevectors, 96% gave the same result within 3%. In the others the lowest resonance moved by up to 60%, or was found on only one grid.", "The pure crystal was relaxed in each method, at 0 K and with no thermal expansion. HSE06's was relaxed in r²SCAN with the hybrid's change in the forces and stress added, as found in a supercell of 72 atoms.", "Its harmonic force constants come from moving each atom by ±0.02 Å, in r²SCAN in a supercell of 192 atoms. HSE06's and PBEsol's are those, plus the method's own difference from r²SCAN in 72 atoms. Each supercell has one k-point, away from Γ, and a cutoff of 420 eV. The dipoles' long-range part has VASP's Born charges in PBEsol, and the electronic permittivity in r²SCAN from our DFT code. It's multiplied by 1.01 in HSE06 and 0.92 in PBEsol, as fitted to their distant force constants.", "Its third- and fourth-order constants were fitted to the forces in small, randomly shaken supercells, in r²SCAN and in PBEsol. HSE06 has no fit of its own. It takes r²SCAN's, with the third order multiplied by 0.99, the ratio of the two methods' cubic forces in one shaken supercell.", "The conductivity is the lattice's alone, with three-phonon, four-phonon and natural isotope scattering, and is a mean over directions unless one is named. Relaxation times were summed over a mesh of 10,625 wavevectors, except in the three lowest branches, which our own script summed over 6,000 distinct ones that crowd towards Γ. There the three- and four-phonon rates are interpolated, with the three-phonon ones near Γ calculated on meshes two and four times as fine. For longer waves than were calculated, both are taken to fall as the square of the frequency. What the full solution of the Boltzmann equation adds to the relaxation times' result was taken from a mesh of 2,025 wavevectors, and the tunnelling between branches was added."], "known_error": "This method missed our pass mark against measurements at 300 K. For 11 impurities that give few free carriers, r²SCAN's added thermal resistivity is typically off by a factor of 1.6, either way, where the mark was 1.5. The worst three are off by 2.5 to 3, and the conductivity itself typically by 22%. Of 21 pairs of their samples that differ clearly, 15 are in the right order. A twelfth impurity gave no result. It's much worse for dopants that give free carriers. For five in Si, 3C-SiC and GaN, the measured added resistivity is typically four times r²SCAN's, and can be far more, probably because the carriers' own scattering is left out. So these values aren't those of a crystal with that many free carriers. The change in the force constants is cut off beyond the nearest atoms, in every method alike. Against r²SCAN's own forces for a frozen sound wave, on ten dopants, that put the bonds' part of the scattering off by about 10% in the middle of the acoustic band, and by a typical factor of 1.5 (2.7 at worst) at the lowest frequencies tested, either way. Against published calculations of 12 defects, r²SCAN's added resistivity is within 40% for nine. For three shallow dopants it's about two to four times smaller than theirs, which we haven't explained."}, "results": {"r²SCAN": {"mean_conductivity_at_300_K_without_free_carriers_W_per_m_K": {"pure": 339, "1e17 per cm³": 335, "1e18 per cm³": 310, "1e19 per cm³": 235, "1e20 per cm³": 103, "1e21 per cm³": 24.1}, "defects_per_cm3_that_lower_it_by": {"a tenth": 1.2e+18, "half": 3.3e+19}, "with_1e20_defects_per_cm3": {"fall_at_300_K_percent": 70, "added_thermal_resistivity_at_300_K_m_K_per_kW": 6.8, "conductivity_at_300_K_with_part_of_the_scattering_W_per_m_K": {"the change of mass alone": 115, "the change of the bonds alone": 215}, "other_conductivities_W_per_m_K": {"across c, at 300 K": {"pure": 347, "with_defects": 102}, "along c, at 300 K": {"pure": 324, "with_defects": 104}, "at 200 K": {"pure": 724, "with_defects": 123}, "at 400 K": {"pure": 219, "with_defects": 87.1}, "at 600 K": {"pure": 129, "with_defects": 66.0}, "with boundaries that limit free paths to 20 nm, at 300 K": {"pure": 36.8, "with_defects": 27.8}, "with boundaries that limit free paths to 100 nm, at 300 K": {"pure": 103, "with_defects": 54.8}, "with boundaries that limit free paths to 1000 nm, at 300 K": {"pure": 227, "with_defects": 78.0}}, "below_which_half_of_the_heat_is_carried_by_relaxation_times_at_300_K": {"frequency_THz": {"pure": 5.4}, "free_path_nm": {"pure": 280}}, "mean_scattering_rates_of_phonons_at_300_K_per_ns": {"2 THz": {"by_the_defects": 16, "by_their_mass_alone": 11, "by_their_bonds_alone": 0.22, "in_the_pure_crystal": 3.2}, "3 THz": {"by_the_defects": 720, "by_their_mass_alone": 260, "by_their_bonds_alone": 1.4, "in_the_pure_crystal": 7.0}, "4 THz": {"by_the_defects": 210, "by_their_mass_alone": 450, "by_their_bonds_alone": 5.2, "in_the_pure_crystal": 13}, "6 THz": {"by_the_defects": 70, "by_their_mass_alone": 81, "by_their_bonds_alone": 64, "in_the_pure_crystal": 32}, "8 THz": {"by_the_defects": 110, "by_their_mass_alone": 56, "by_their_bonds_alone": 98, "in_the_pure_crystal": 63}, "12 THz": {"by_the_defects": 110, "by_their_mass_alone": 77, "by_their_bonds_alone": 48, "in_the_pure_crystal": 150}}}, "lowest_resonance": {"frequency_THz": 3.0}, "the_guest's_neighbours": [{"to": "3 N", "distance_Å": 2.09, "stretching_constant_eV_per_Å2": 14.8}, {"to": "1 N", "distance_Å": 2.11, "stretching_constant_eV_per_Å2": 12.9}], "Al's_neighbours_in_the_pure_crystal": [{"to": "3 N", "distance_Å": 1.89, "stretching_constant_eV_per_Å2": 9.0}, {"to": "1 N", "distance_Å": 1.9, "stretching_constant_eV_per_Å2": 8.2}], "principal_stiffnesses_against_moving_that_atom_alone_eV_per_Å2": {"Bi": [27.5, 31.4, 31.4], "Al in the pure crystal": [20.8, 23.0, 23.0]}}, "HSE06": {"mean_conductivity_at_300_K_without_free_carriers_W_per_m_K": {"pure": 334, "1e17 per cm³": 330, "1e18 per cm³": 306, "1e19 per cm³": 231, "1e20 per cm³": 102, "1e21 per cm³": 24.0}, "defects_per_cm3_that_lower_it_by": {"a tenth": 1.3e+18, "half": 3.3e+19}, "with_1e20_defects_per_cm3": {"fall_at_300_K_percent": 70, "added_thermal_resistivity_at_300_K_m_K_per_kW": 6.8, "conductivity_at_300_K_with_part_of_the_scattering_W_per_m_K": {"the change of mass alone": 114, "the change of the bonds alone": 220}, "other_conductivities_W_per_m_K": {"across c, at 300 K": {"pure": 342, "with_defects": 101}, "along c, at 300 K": {"pure": 320, "with_defects": 104}, "at 200 K": {"pure": 712, "with_defects": 122}, "at 400 K": {"pure": 216, "with_defects": 86.2}, "at 600 K": {"pure": 127, "with_defects": 65.3}, "with boundaries that limit free paths to 20 nm, at 300 K": {"pure": 36.8, "with_defects": 27.7}, "with boundaries that limit free paths to 100 nm, at 300 K": {"pure": 102, "with_defects": 54.4}, "with boundaries that limit free paths to 1000 nm, at 300 K": {"pure": 224, "with_defects": 77.2}}, "below_which_half_of_the_heat_is_carried_by_relaxation_times_at_300_K": {"frequency_THz": {"pure": 5.3}, "free_path_nm": {"pure": 280}}, "mean_scattering_rates_of_phonons_at_300_K_per_ns": {"2 THz": {"by_the_defects": 16, "by_their_mass_alone": 11, "by_their_bonds_alone": 0.2, "in_the_pure_crystal": 3.3}, "3 THz": {"by_the_defects": 650, "by_their_mass_alone": 270, "by_their_bonds_alone": 1.2, "in_the_pure_crystal": 7.1}, "4 THz": {"by_the_defects": 230, "by_their_mass_alone": 430, "by_their_bonds_alone": 4.5, "in_the_pure_crystal": 14}, "6 THz": {"by_the_defects": 72, "by_their_mass_alone": 79, "by_their_bonds_alone": 51, "in_the_pure_crystal": 32}, "8 THz": {"by_the_defects": 110, "by_their_mass_alone": 57, "by_their_bonds_alone": 93, "in_the_pure_crystal": 65}, "12 THz": {"by_the_defects": 110, "by_their_mass_alone": 77, "by_their_bonds_alone": 47, "in_the_pure_crystal": 150}}}, "lowest_resonance": {"frequency_THz": 3.1}, "the_guest's_neighbours": [{"to": "3 N", "distance_Å": 2.07, "stretching_constant_eV_per_Å2": 15.8}, {"to": "1 N", "distance_Å": 2.1, "stretching_constant_eV_per_Å2": 13.6}], "Al's_neighbours_in_the_pure_crystal": [{"to": "3 N", "distance_Å": 1.89, "stretching_constant_eV_per_Å2": 8.8}, {"to": "1 N", "distance_Å": 1.9, "stretching_constant_eV_per_Å2": 7.9}], "principal_stiffnesses_against_moving_that_atom_alone_eV_per_Å2": {"Bi": [28.8, 32.5, 32.5], "Al in the pure crystal": [20.6, 22.8, 22.8]}}, "PBEsol": {"mean_conductivity_at_300_K_without_free_carriers_W_per_m_K": {"pure": 308, "1e17 per cm³": 304, "1e18 per cm³": 282, "1e19 per cm³": 215, "1e20 per cm³": 95.6, "1e21 per cm³": 22.5}, "defects_per_cm3_that_lower_it_by": {"a tenth": 1.3e+18, "half": 3.4e+19}, "with_1e20_defects_per_cm3": {"fall_at_300_K_percent": 69, "added_thermal_resistivity_at_300_K_m_K_per_kW": 7.2, "conductivity_at_300_K_with_part_of_the_scattering_W_per_m_K": {"the change of mass alone": 107, "the change of the bonds alone": 193}, "other_conductivities_W_per_m_K": {"across c, at 300 K": {"pure": 314, "with_defects": 94.4}, "along c, at 300 K": {"pure": 297, "with_defects": 98.1}, "at 200 K": {"pure": 644, "with_defects": 114}, "at 400 K": {"pure": 201, "with_defects": 80.9}, "at 600 K": {"pure": 118, "with_defects": 61.1}, "with boundaries that limit free paths to 20 nm, at 300 K": {"pure": 35.5, "with_defects": 26.8}, "with boundaries that limit free paths to 100 nm, at 300 K": {"pure": 97.6, "with_defects": 52.3}, "with boundaries that limit free paths to 1000 nm, at 300 K": {"pure": 211, "with_defects": 74.0}}, "below_which_half_of_the_heat_is_carried_by_relaxation_times_at_300_K": {"frequency_THz": {"pure": 5.2}, "free_path_nm": {"pure": 260}}, "mean_scattering_rates_of_phonons_at_300_K_per_ns": {"2 THz": {"by_the_defects": 23, "by_their_mass_alone": 14, "by_their_bonds_alone": 0.3, "in_the_pure_crystal": 3.7}, "3 THz": {"by_the_defects": 790, "by_their_mass_alone": 390, "by_their_bonds_alone": 1.9, "in_the_pure_crystal": 7.8}, "4 THz": {"by_the_defects": 150, "by_their_mass_alone": 320, "by_their_bonds_alone": 7.0, "in_the_pure_crystal": 15}, "6 THz": {"by_the_defects": 67, "by_their_mass_alone": 67, "by_their_bonds_alone": 99, "in_the_pure_crystal": 36}, "8 THz": {"by_the_defects": 110, "by_their_mass_alone": 65, "by_their_bonds_alone": 87, "in_the_pure_crystal": 70}, "12 THz": {"by_the_defects": 110, "by_their_mass_alone": 74, "by_their_bonds_alone": 42, "in_the_pure_crystal": 180}}}, "lowest_resonance": {"frequency_THz": 2.9}, "the_guest's_neighbours": [{"to": "3 N", "distance_Å": 2.09, "stretching_constant_eV_per_Å2": 14.5}, {"to": "1 N", "distance_Å": 2.12, "stretching_constant_eV_per_Å2": 12.2}], "Al's_neighbours_in_the_pure_crystal": [{"to": "3 N", "distance_Å": 1.89, "stretching_constant_eV_per_Å2": 8.8}, {"to": "1 N", "distance_Å": 1.9, "stretching_constant_eV_per_Å2": 7.9}], "principal_stiffnesses_against_moving_that_atom_alone_eV_per_Å2": {"Bi": [25.9, 29.5, 29.5], "Al in the pure crystal": [19.6, 21.8, 21.8]}}}, "agreement": "At 300 K, 1e20 of these defects per cm³ lower the mean conductivity by 70% in r²SCAN, 70% in HSE06 and 69% in PBEsol. So the methods agree closely on the added resistivity, whose largest value is 1.07 times the smallest. Beside that of the Al that it replaces, the guest's mean stiffness is 35% higher in r²SCAN, 42% higher in HSE06 and 34% higher in PBEsol. In every method the change of mass alone scatters more than that of the bonds. The lowest resonance is at 3.0 THz in r²SCAN, 3.1 THz in HSE06 and 2.9 THz in PBEsol.", "structure": {"host": {"cell_in_Å": {"r²SCAN": {"a": 3.105, "c": 4.976}, "HSE06": {"a": 3.104, "c": 4.975}, "PBEsol": {"a": 3.113, "c": 4.982}}, "sites_in_r²SCAN": [["Al", "2b", 0.3333, 0.6667, 0.0017], ["N", "2b", 0.3333, 0.6667, 0.3833]], "starting_structure": "a measured one from the Crystallography Open Database"}, "the_guest's_place_in_r²SCAN_as_fractions_of_the_cell": [0.335, 0.668, 0.997], "nearby_atoms_in_r²SCAN_in_Å_from_the_guest_with_x_along_a_and_y_in_the_plane_of_a_and_b": [["Bi", 0.0, 0.0, 0.0], ["N", 1.72, -1.0, -0.65], ["N", -0.01, 1.99, -0.65], ["N", -1.72, -0.99, -0.65], ["N", 0.0, 0.0, 2.11], ["N", 0.0, 0.0, -3.01], ["Al", 1.6, -0.93, -2.59], ["Al", 0.0, 1.84, -2.59], ["Al", -1.6, -0.92, -2.58], ["Al", 1.62, -0.94, 2.6], ["Al", -1.62, 2.76, 0.03], ["Al", 0.0, 1.87, 2.6], ["Al", 1.58, -2.78, 0.03], ["Al", 3.2, 0.01, 0.03], ["Al", 1.61, 2.76, 0.03], ["Al", -3.2, 0.01, 0.03], ["Al", -1.62, -0.94, 2.6], ["Al", -1.59, -2.78, 0.03]]}, "notes": {"on all the methods": ["These values are for this defect alone, spread at random, with no clusters or precipitates. The higher concentrations may be far more than the crystal can dissolve.", "A charged defect comes with free carriers or with other defects that balance its charge, and their own scattering is left out, as is any heat that carriers conduct. For a shallow dopant, the free carriers can scatter more than the dopant does.", "The charge's pull on the ions is included only within the supercell. In 16 tests in r²SCAN, carrying it on to 11 Å by Coulomb's law typically raised the added resistivity by about 10% (from −4 to +21%), so it's probably a little low here, unless other charges screen that pull. The rates at the lowest frequencies typically rose by half, and at most nearly threefold, while some others fell. In 56 more tests it moved the lowest resonance by over 10% in about a tenth, and at most by a factor of two.", "Spin–orbit coupling is left out.", "In r²SCAN, the added resistivity at 1e20 per cm³ changes by 2% without the finest mesh of wavevectors, by relaxation times, and by 0.21% if the second neighbours' own force constants come from the strain alone.", "In the small supercell, one k-point leaves a force of up to 0.16 eV/Å in r²SCAN on the structure that was relaxed with several. So the defect feels its periodic images strongly there, and the other methods' differences from r²SCAN are less sure.", "The pure crystal's own force constants and scattering rates were calculated once beforehand, in 203 core-hours, which the runs below leave out.", "VASP prints its BRMIX warning once in a charged cell's first, rough run, since that starts from neutral atoms' density. That one is harmless."]}, "run_times": ["r²SCAN relaxation in VASP, 2 runs (72 to 192 atoms): 393 to 1,152 s each on 32 vCPUs (AMD EPYC).", "r²SCAN relaxation in VASP (72 atoms): 76 s on 16 vCPUs (Intel Xeon).", "r²SCAN force constants in VASP (72 atoms): 1,324 s on 16 vCPUs (AMD EPYC).", "the change in the force constants, and the supercell's stability, 4 runs: 1 to 2 s each on 4 vCPUs (Intel Xeon).", "r²SCAN force constants in VASP, 2 runs (192 atoms): 908 to 1,567 s each on 32 vCPUs (Intel Xeon).", "the T-matrix, and the Boltzmann equation in phono3py, 3 runs: 231 to 276 s each on 16 vCPUs (AMD EPYC).", "the scattering's phase shifts, for any resonances, 3 runs: 61 to 104 s each on 16 vCPUs (AMD EPYC, Intel Xeon).", "HSE06 relaxation in VASP (72 atoms): 405 s on 16 vCPUs (AMD EPYC).", "HSE06 force constants in VASP (72 atoms): 1,794 s on 16 vCPUs (AMD EPYC).", "PBEsol relaxation in VASP (72 atoms): 79 s on 16 vCPUs (AMD EPYC).", "PBEsol force constants in VASP (72 atoms): 222 s on 16 vCPUs (Intel Xeon)."]}